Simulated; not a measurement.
{"formula": "MnInCr2O6", "space_group": "P1", "property": "orbital make-up of the electronic states", "method": {"name": "r²SCAN+U (U = 1.7 eV on Mn and 1 eV on Cr), with Löwdin's projections of the states", "program": "our DFT code", "known_error": "In our tests on eleven compounds of Cr to Ni, VASP's U, which acts on other orbitals than our DFT code's, gave the d states 1 to 9 points more of the valence edge, in one made the lowest empty state another band's, and moved the d states' centre up by up to 0.4 eV and the anion's p down by up to 0.6 in the five where those were compared, while another choice of orbitals often changes a share by 10 to 60% of itself."}, "notes": ["Our DFT code projects the states on free atoms' orbitals, made orthogonal by Löwdin's method, and our own script averages over energy, so counts and shares are approximate.", "A shell's centre is the mean energy of the middle 80% of its filled states, over all its element's atoms, and its marks are the means around their 10% and 90% points. Its count includes its share of the bonds, so a formally empty shell has one too.", "What a shell has below the lowest energy that is counted, as in the 2s bands of N, O and F, is left out, so its count can be short.", "Energies are from the valence-band top, and states are counted down to −12 eV, or −17 for In 5s. A shell may have gaps between its marks, so its centre is a mean and needn't be a level. Weight in a distant band can pull a mark far out, and the centre too.", "The U lowers the filled states of the shell that it acts on and raises the empty ones, so these figures depend on its size.", "The shares of the highest filled and the lowest empty state are means over any states that are degenerate with them. Those within 0.3 eV can differ, since a flatter band nearby can outweigh that state.", "The rest of the states lies in shells that aren't named, such as most elements' outer s, or in no orbital, as between the atoms. Most metals' empty p shells aren't projected on, so their neighbours' counts and shares take in part of that weight.", "These states are calculated without spin–orbit coupling, which would split In 5p.", "The remaining notes are on the crystal's structure and ground state.", "In our tests on oxides, the gap in r²SCAN with a U missed measured ones by 0.5 eV on average, and was about as often too wide as too narrow.", "r²SCAN+U can choose the wrong magnetic order, or give one to a crystal that really has none."], "caution": "The crystal's structure or ground state is in some doubt; see the notes after the results.", "values": {"filled_shells": {"Mn 3d": {"electrons_per_atom": 4.9, "centre_eV": -3.83, "lower_mark_eV": -6.0, "upper_mark_eV": -1.2}, "In 5s": {"electrons_per_atom": 0.5, "centre_eV": -5.96, "lower_mark_eV": -7.2, "upper_mark_eV": -1.9}, "In 5p": {"electrons_per_atom": 0.7, "centre_eV": -4.68, "lower_mark_eV": -6.2, "upper_mark_eV": -1.9}, "Cr 3d": {"electrons_per_atom": 4.1, "centre_eV": -2.53, "lower_mark_eV": -5.7, "upper_mark_eV": -0.6}, "O 2p": {"electrons_per_atom": 5.0, "centre_eV": -3.75, "lower_mark_eV": -6.0, "upper_mark_eV": -1.5}}, "shares_within_0.3_eV_of_the_valence_band_top_percent": {"O 2p": 51, "Mn 3d": 30, "Cr 3d": 14, "In 5p": 1, "the rest": 4}, "shares_within_0.3_eV_of_the_conduction_band_bottom_percent": {"Mn 3d": 49, "O 2p": 36, "Cr 3d": 7, "In 5p": 1, "In 5s": 1, "the rest": 6}, "shares_of_the_highest_filled_state_percent": {"O 2p": 54, "Mn 3d": 28, "Cr 3d": 14, "the rest": 3}, "shares_of_the_lowest_empty_state_percent": {"Mn 3d": 50, "O 2p": 32, "Cr 3d": 9, "In 5p": 2, "In 5s": 1, "the rest": 7}}, "structure": {"cell": {"a": 5.104, "b": 5.131, "c": 5.41, "alpha": 62.08, "beta": 63.43, "gamma": 61.38}, "sites": [["Mn", "1a", 0, 0, 0], ["In", "1a", 0.491, 0.4871, 0.5351], ["Cr", "1a", 0.2044, 0.2034, 0.3921], ["Cr", "1a", 0.6962, 0.6982, 0.908], ["O", "1a", 0.0674, 0.4019, 0.7084], ["O", "1a", 0.2999, 0.9269, 0.1764], ["O", "1a", 0.4313, 0.8316, 0.6691], ["O", "1a", 0.5749, 0.3242, 0.1839], ["O", "1a", 0.8312, 0.0683, 0.6983], ["O", "1a", 0.9254, 0.5991, 0.182]], "relaxed_in": "r²SCAN+U (U = 1.7 eV on Mn and 1 eV on Cr)", "starting_structure": "a calculated one from the Alexandria database"}, "ground_state": {"method": "r²SCAN+U", "program": "our DFT code", "energy_above_hull_meV_per_atom": 69, "magnetic_order": "antiferromagnetic"}, "notes_on_the_results": {"notes": ["The remaining notes are on the crystal's structure and ground state.", "The electrons with a U may settle in several states, and this is the lowest that a search found in this cell."]}, "run_times": {"this_property": ["Our DFT code, r²SCAN+U single point with density of states (20 atoms, 108 k-points, 1,008-point k-mesh for the density of states, spin-polarised): 3.9 min on 16 vCPUs (AMD EPYC)."]}}